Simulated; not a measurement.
{"molecule": "IrMeCl3", "what": "How trichloro(methyl)iridium ionises, takes up an electron and breaks into ions, in the gas", "formula": "CH3Cl3Ir", "ligands": {"Me": "methyl"}, "about": "Each species is calculated as one molecule in vacuum, in its lowest form found. Molecules are chosen to fill series, and some have never been made.", "series": ["The ions of MMeCl3, in the gas", "The ions of IrCl3X, in the gas", "The ions of IrMeClₙ, in the gas", "Ions by the loss of Me from MMeCl3, in the gas", "Ions by the loss of X from IrCl3X, in the gas", "Ions by the loss of Me from IrMeClₙ, in the gas", "Ions by the loss of Cl from MMeCl3, in the gas", "Ions by the loss of Cl from IrCl3X, in the gas", "Ions by the loss of Cl from IrMeClₙ, in the gas"], "method": {"program": "PySCF 2.15.1, with density fitting. Our own code converges most of its orbitals, by direct minimisation, moves the atoms, and does some of its sums in a faster order.", "structures": "Relaxed in ωB97X-D3(BJ) and def2-TZVP (def2-SVP on C and H past 12 atoms), with core potentials beyond Kr, and with diffuse s and p functions for an anion. Differences of its forces gave the harmonic vibrations. Hirshfeld's charges and spins rest on spherical, spin-restricted Hartree–Fock atoms in their ground configurations, with fractional fillings.", "search": "A neutral's shapes, conformers and spins were searched with the learned potential OrbMol-v2, and then with DFT. Each ion was relaxed in its likely spins, first in def2-SVP, from the neutral's structure, from forms that the potential proposed and, with up to 8 atoms, from stretched and bent ones. It's the lowest form that any start reached, even if its bonds changed. Other isomers weren't searched for, and may lie lower.", "energies": "Differences of single points on those structures, with all electrons and scalar relativity (X2C), in x2c-TZVPPall with diffuse s, p and d functions (on H, x2c-TZVPall with a diffuse s). Each electronic state is the lowest found in ωB97X-D3(BJ), and the other methods start from it. Open shells are unrestricted, and so is a singlet where that was found to lower it. The main method is ωB97M-V, whose VV10 term is added after convergence, and B2GP-PLYP is a double hybrid. Each species has the spin that is lowest in ωB97M-V, unless all three other functionals put another lower. PBE0, and r²SCAN more so, tend to spread a hole or an extra electron too widely, which makes such ions too stable. An anion counts only if it holds its electron, in ωB97M-V and at its own structure, since the energy of one that doesn't depends on the basis.", "CCSD(T)": "On BHandHLYP's determinant of the same state, in x2c-QZVPPall with diffuse s to f functions (on H, x2c-TZVPPall with diffuse s and p). The empty orbitals are cut to the natural ones with fillings over about 10⁻⁴, and MP2 adds the rest. The valence is correlated, with the outer core of groups 1 to 12 and the filled d shell of groups 13 and 14. It isn't extrapolated to a complete basis.", "shared_terms": "Every method's value includes the same spin–orbit shift, from two-component X2C with Boettger's screening, in a split-valence basis, with 30% exact and 70% non-collinear Slater exchange, whose spin part is scaled where a transition metal's spin would otherwise change. In tests that scaling itself lowered a state by up to 0.14 eV (2% of an ionisation energy), and which states had it isn't recorded. The shift can also miss much of a degenerate level's lowering, which matters most in small radicals of heavy metals. Adiabatic values and thresholds are for 0 K, with the same unscaled zero-point energies. Vertical ones have none. An affinity is positive where the anion lies below the neutral.", "neutrals_whose_search_was_refined_in_PBE0-D3(BJ)_in_dft": ["IrCl3", "CH3"]}, "checks_against_measurements": ["On 24 measured vertical ionisation energies of transition metals' compounds (d⁰ and d¹⁰ halides and oxides, metallocenes and two carbonyls), ωB97M-V is off by a mean of 0.22 eV (2.3%), which passes the limit of 5% that was set beforehand, as do its trends. It had no case like this one, so this counts as unchecked.", "On 23 measured adiabatic ionisation energies of transition metals' compounds (small oxides, carbonyls, Cp compounds and three monofluorides), ωB97M-V is off by a mean of 0.22 eV (2.9%), which passes the limit of 5% that was set beforehand, as do its trends. It had no case like this one, so this counts as unchecked.", "On 36 measured adiabatic electron affinities of transition metals' compounds (mostly oxides and carbonyls, with only two halides), ωB97M-V is off by a mean of 0.20 eV (9.8%), which passes the limit of 12% that was set beforehand, as do its trends. It had no case like this one, so this counts as unchecked.", "On 14 measured vertical detachment energies (two thirds of them of metal halides' closed-shell anions), ωB97M-V is off by a mean of 0.13 eV (2.7%), but that is too few to judge. It gave no value for 1 more. Its mean signed error is -2.0%, and its largest is 0.22 eV. Its differences between related molecules are 17% off, and 5 of the 5 that are clearly not zero have the right sign. The other methods' mean errors are PBE0-D3(BJ) 11.1% on 14, r²SCAN-D4 15.0% on 14, B2GP-PLYP-D3(BJ) 5.4% on 14, CCSD(T) 1.2% on 14.", "On 16 measured thresholds of dissociative ionisation (of halomethanes, three hydrides and three carbonyls), ωB97M-V is off by a mean of 0.25 eV (2.1%), which passes the limit of 3% that was set beforehand, as do its trends. It had no case like this one, so this counts as unchecked.", "Vertical affinities and the other thresholds have no check of their own."], "check_of_the_search": "120 of these molecules, of up to 25 atoms, were drawn at random and calculated again from other starts, with twice the search. Of 63 main-group ones, 59 kept their ionisation energies and adiabatic affinity within 0.05 eV (about 0.5% of an ionisation energy), and in 1 a value changed by over 0.2 eV or only one search found the ion. Of 57 with a transition metal, 54 kept their ionisation energies and adiabatic affinity within 0.05 eV (about 0.5% of an ionisation energy), and in none a value changed by over 0.2 eV or only one search found the ion.", "check_in_a_second_code": "Psi4 1.11 repeated ωB97M-V's single points for 56 small molecules drawn at random, from its own first guess and with no search for the electronic state. Of 99 adiabatic ionisation energies and affinities, 88 agree within 0.02 eV (about 0.2% of an ionisation energy, or 1% of an affinity), and 9 differ by over 0.1 eV. In 8 of those Psi4's total energies are the higher, as they would be if it stopped in a higher state. The median difference is 0.3 meV. ", "doubts": ["Some of these results are doubtful; see the notes after them."], "ionisation": {"vertical_ionisation_energy": {"eV": {"ωB97M-V": 9.42, "PBE0-D3(BJ)": 9.16, "r²SCAN-D4": 8.9, "B2GP-PLYP-D3(BJ)": 9.15, "CCSD(T)": 9.3}, "agreement": "They agree on its sign, and span 0.52 eV (6% of ωB97M-V's).", "of_which_eV": {"spin–orbit": -0.06}}, "adiabatic_ionisation_energy": {"eV": {"ωB97M-V": 8.97, "PBE0-D3(BJ)": 8.78, "r²SCAN-D4": 8.61, "B2GP-PLYP-D3(BJ)": 8.67, "CCSD(T)": 8.83}, "agreement": "They agree on its sign, and span 0.36 eV (4% of ωB97M-V's).", "of_which_eV": {"zero-point": 0.02, "spin–orbit": 0.0}}, "the_ion's_relaxation_from_the_neutral's_structure_in_ωB97M-V_eV": -0.53, "the_orbital_that_is_emptied_in_ωB97M-V": {"percent_on": {"Ir 5d": 58, "Cl 3p": 39}, "rms_radius_Å": 1.8, "without_that_electron_it_is_a": "triplet"}}, "attachment": {"vertical_electron_affinity": {"eV": {"ωB97M-V": 3.09, "PBE0-D3(BJ)": 2.88, "r²SCAN-D4": 2.69, "B2GP-PLYP-D3(BJ)": 2.95, "CCSD(T)": 3.06}, "agreement": "They agree on its sign, and span 0.40 eV (13% of ωB97M-V's).", "of_which_eV": {"spin–orbit": -0.01}}, "adiabatic_electron_affinity": {"eV": {"ωB97M-V": 3.48, "PBE0-D3(BJ)": 3.21, "r²SCAN-D4": 3.04, "B2GP-PLYP-D3(BJ)": 3.32, "CCSD(T)": 3.44}, "agreement": "They agree on its sign, and span 0.44 eV (13% of ωB97M-V's).", "of_which_eV": {"zero-point": 0.02, "spin–orbit": -0.02}}, "anion's_vertical_detachment_energy": {"eV": {"ωB97M-V": 3.68, "PBE0-D3(BJ)": 3.44, "r²SCAN-D4": 3.22, "B2GP-PLYP-D3(BJ)": 3.55, "CCSD(T)": 3.63}, "agreement": "They agree on its sign, and span 0.46 eV (12% of ωB97M-V's).", "of_which_eV": {"spin–orbit": -0.12}}, "the_ion's_relaxation_from_the_neutral's_structure_in_ωB97M-V_eV": -0.39, "the_extra_electron's_orbital_in_the_relaxed_anion_in_ωB97M-V": {"percent_on": {"Ir 5d": 70, "Cl 3p": 28}, "rms_radius_Å": 1.7, "without_that_electron_it_is_a": "doublet"}}, "breaking": {"a_threshold_is": "The least energy that an electron has to bring, for two parts at rest in their lowest forms. An ion can appear later than that, since no barrier or rate of breaking is calculated, and attachment happens only at the molecule's resonances, which aren't calculated either. A negative threshold means that the step gives out energy. To break a bond into neutrals or an ion pair, an electron usually has to excite the molecule first, which can take several eV more than the energy given. Only the breaks that are listed were calculated, and another, such as one within a ligand or the loss of H2 or HX, may need less.", "breaks": [{"parts": [{"species": "IrCl3", "name": "iridium trichloride", "spins": {"IrCl3": "triplet", "IrCl3⁺": "doublet", "IrCl3⁻": "doublet"}, "in_ωB97M-V_eV": {"adiabatic ionisation energy": 9.59, "adiabatic electron affinity": 3.55}}, {"species": "CH3", "name": "methyl radical", "spins": {"CH3": "doublet", "CH3⁺": "singlet", "CH3⁻": "singlet"}, "in_ωB97M-V_eV": {"adiabatic ionisation energy": 9.74, "adiabatic electron affinity": 0.05}}], "thresholds": [{"bond dissociation energy at 0 K": "IrMeCl3 → IrCl3 + CH3", "eV": {"ωB97M-V": 2.24, "PBE0-D3(BJ)": 2.26, "r²SCAN-D4": 2.19, "B2GP-PLYP-D3(BJ)": 2.35, "CCSD(T)": 2.26}, "agreement": "They agree on its sign, and span 0.16 eV (7% of ωB97M-V's).", "of_which_eV": {"zero-point": -0.2, "spin–orbit": -0.1}}, {"dissociative ionisation": "e⁻ + IrMeCl3 → IrCl3⁺ + CH3 + 2 e⁻", "eV": {"ωB97M-V": 11.82, "PBE0-D3(BJ)": 11.64, "r²SCAN-D4": 11.38, "B2GP-PLYP-D3(BJ)": 11.6, "CCSD(T)": 11.69}, "agreement": "They agree on its sign, and span 0.44 eV (4% of ωB97M-V's).", "of_which_eV": {"zero-point": -0.19, "spin–orbit": -0.13}, "dissociation_energy_of_IrMeCl3⁺_into_these_in_ωB97M-V_eV": 2.86}, {"dissociative ionisation": "e⁻ + IrMeCl3 → IrCl3 + CH3⁺ + 2 e⁻", "eV": {"ωB97M-V": 11.97, "PBE0-D3(BJ)": 12.25, "r²SCAN-D4": 12.34, "B2GP-PLYP-D3(BJ)": 12.12, "CCSD(T)": 12.07}, "agreement": "They agree on its sign, and span 0.37 eV (3% of ωB97M-V's).", "of_which_eV": {"zero-point": -0.16, "spin–orbit": -0.1}, "dissociation_energy_of_IrMeCl3⁺_into_these_in_ωB97M-V_eV": 3.01}, {"dissociative attachment": "e⁻ + IrMeCl3 → IrCl3⁻ + CH3", "eV": {"ωB97M-V": -1.32, "PBE0-D3(BJ)": -1.01, "r²SCAN-D4": -0.91, "B2GP-PLYP-D3(BJ)": -1.02, "CCSD(T)": -1.19}, "agreement": "They agree on its sign, and span 0.41 eV (31% of ωB97M-V's).", "of_which_eV": {"zero-point": -0.21, "spin–orbit": -0.14}, "dissociation_energy_of_IrMeCl3⁻_into_these_in_ωB97M-V_eV": 2.17}, {"dissociative attachment": "e⁻ + IrMeCl3 → IrCl3 + CH3⁻", "eV": {"ωB97M-V": 2.18, "PBE0-D3(BJ)": 2.34, "r²SCAN-D4": 2.32, "B2GP-PLYP-D3(BJ)": 2.39, "CCSD(T)": 2.21}, "agreement": "They agree on its sign, and span 0.21 eV (10% of ωB97M-V's).", "of_which_eV": {"zero-point": -0.23, "spin–orbit": -0.1}, "dissociation_energy_of_IrMeCl3⁻_into_these_in_ωB97M-V_eV": 5.67}, {"ion pair": "e⁻ + IrMeCl3 → IrCl3⁻ + CH3⁺ + e⁻", "eV": {"ωB97M-V": 8.42, "PBE0-D3(BJ)": 8.98, "r²SCAN-D4": 9.24, "B2GP-PLYP-D3(BJ)": 8.76, "CCSD(T)": 8.61}, "agreement": "They agree on its sign, and span 0.82 eV (10% of ωB97M-V's).", "of_which_eV": {"zero-point": -0.17, "spin–orbit": -0.14}}]}, {"parts": [{"species": "IrMeCl2", "name": "dichloro(methyl)iridium", "spins": {"IrMeCl2": "triplet", "IrMeCl2⁺": "quartet", "IrMeCl2⁻": "doublet"}, "in_ωB97M-V_eV": {"adiabatic ionisation energy": 9.38, "adiabatic electron affinity": 2.83}}, {"species": "Cl", "name": "chlorine atom", "spins": {"Cl": "doublet", "Cl⁺": "triplet", "Cl⁻": "singlet"}, "in_ωB97M-V_eV": {"adiabatic ionisation energy": 12.99, "adiabatic electron affinity": 3.59}}], "thresholds": [{"bond dissociation energy at 0 K": "IrMeCl3 → IrMeCl2 + Cl", "eV": {"ωB97M-V": 2.33, "PBE0-D3(BJ)": 2.45, "r²SCAN-D4": 2.56, "B2GP-PLYP-D3(BJ)": 2.45, "CCSD(T)": 2.3}, "agreement": "They agree on its sign, and span 0.26 eV (11% of ωB97M-V's).", "of_which_eV": {"zero-point": -0.05, "spin–orbit": -0.08}}, {"dissociative ionisation": "e⁻ + IrMeCl3 → IrMeCl2⁺ + Cl + 2 e⁻", "eV": {"ωB97M-V": 11.72, "PBE0-D3(BJ)": 11.63, "r²SCAN-D4": 11.61, "B2GP-PLYP-D3(BJ)": 11.72, "CCSD(T)": 11.67}, "agreement": "They agree on its sign, and span 0.11 eV (1% of ωB97M-V's).", "of_which_eV": {"zero-point": -0.05, "spin–orbit": -0.06}, "dissociation_energy_of_IrMeCl3⁺_into_these_in_ωB97M-V_eV": 2.75}, {"dissociative ionisation": "e⁻ + IrMeCl3 → IrMeCl2 + Cl⁺ + 2 e⁻", "eV": {"ωB97M-V": 15.32, "PBE0-D3(BJ)": 15.42, "r²SCAN-D4": 15.58, "B2GP-PLYP-D3(BJ)": 15.34, "CCSD(T)": 15.2}, "agreement": "They agree on its sign, and span 0.38 eV (2% of ωB97M-V's).", "of_which_eV": {"zero-point": -0.05, "spin–orbit": -0.06}, "dissociation_energy_of_IrMeCl3⁺_into_these_in_ωB97M-V_eV": 6.35}, {"dissociative attachment": "e⁻ + IrMeCl3 → IrMeCl2⁻ + Cl", "eV": {"ωB97M-V": -0.49, "PBE0-D3(BJ)": -0.19, "r²SCAN-D4": 0.04, "B2GP-PLYP-D3(BJ)": -0.33, "CCSD(T)": -0.5}, "agreement": "They leave its sign open, as one is within 0.05 eV of zero, and span 0.54 eV (110% of ωB97M-V's).", "of_which_eV": {"zero-point": -0.07, "spin–orbit": -0.01}, "dissociation_energy_of_IrMeCl3⁻_into_these_in_ωB97M-V_eV": 2.99}, {"dissociative attachment": "e⁻ + IrMeCl3 → IrMeCl2 + Cl⁻", "eV": {"ωB97M-V": -1.25, "PBE0-D3(BJ)": -1.07, "r²SCAN-D4": -1.01, "B2GP-PLYP-D3(BJ)": -1.06, "CCSD(T)": -1.22}, "agreement": "They agree on its sign, and span 0.24 eV (19% of ωB97M-V's).", "of_which_eV": {"zero-point": -0.05, "spin–orbit": -0.04}, "dissociation_energy_of_IrMeCl3⁻_into_these_in_ωB97M-V_eV": 2.23}, {"ion pair": "e⁻ + IrMeCl3 → IrMeCl2⁺ + Cl⁻ + e⁻", "eV": {"ωB97M-V": 8.13, "PBE0-D3(BJ)": 8.11, "r²SCAN-D4": 8.04, "B2GP-PLYP-D3(BJ)": 8.21, "CCSD(T)": 8.15}, "agreement": "They agree on its sign, and span 0.17 eV (2% of ωB97M-V's).", "of_which_eV": {"zero-point": -0.05, "spin–orbit": -0.02}}]}], "notes": ["In ωB97M-V the lowest dissociative ionisation here is e⁻ + IrMeCl3 → IrMeCl2⁺ + Cl + 2 e⁻, at 11.72 eV. Another is lower in r²SCAN-D4 and B2GP-PLYP-D3(BJ).", "In ωB97M-V the lowest dissociative attachment here is e⁻ + IrMeCl3 → IrCl3⁻ + CH3, at -1.32 eV. Another is lower in PBE0-D3(BJ), r²SCAN-D4, B2GP-PLYP-D3(BJ) and CCSD(T)."]}, "structures": [{"species": "IrMeCl3", "spin": "doublet", "⟨S²⟩_in_ωB97M-V": 0.75, "spins_relaxed": ["doublet", "quartet", "sextet"], "starts_relaxed": {"by the learned potential": 30, "by DFT": 17}, "in_ωB97X-D3(BJ)": {"parts": [{"part": "Ir", "count": 1, "Hirshfeld_charge_e": 0.37, "Hirshfeld_spin": 0.65}, {"part": "Me", "count": 1, "distances_Å": {"Ir–C": 2.009}, "Hirshfeld_charge_e": 0.03, "Hirshfeld_spin": 0.0}, {"part": "Cl", "count": 2, "distances_Å": {"Ir–Cl": 2.23}, "Hirshfeld_charge_e": -0.16, "Hirshfeld_spin": 0.13}, {"part": "Cl", "count": 1, "distances_Å": {"Ir–Cl": 2.182}, "Hirshfeld_charge_e": -0.08, "Hirshfeld_spin": 0.08}], "angles_degrees": {"C–Ir–Cl": [96, 101], "Cl–Ir–Cl": [103, 149]}, "zero_point_energy_eV": 1.108, "harmonic_wavenumbers_cm⁻¹": "70 82 108 123 142 156 395 397 429 610 847 878 1310 1441 1464 3056 3162 3199", "atoms_Å": "Ir 0.000 0.000 0.000; C -0.170 0.788 -1.840; H -1.244 0.919 -2.006; H 0.341 1.749 -1.865; H 0.248 0.094 -2.567; Cl -0.449 1.891 1.093; Cl 2.166 -0.182 0.194; Cl -0.627 -2.061 -0.577"}}, {"species": "IrMeCl3⁺", "spin": "singlet", "spins_relaxed": ["singlet", "triplet", "quintet"], "electronic_energies_of_other_low_spins_over_this_one_eV": {"triplet": {"ωB97M-V": 0.38, "PBE0-D3(BJ)": 0.32, "r²SCAN-D4": 0.29, "B2GP-PLYP-D3(BJ)": 0.43}}, "starts_relaxed": {"by the learned potential": 44, "by DFT": 18}, "in_ωB97X-D3(BJ)": {"parts": [{"part": "Ir", "count": 1, "Hirshfeld_charge_e": 0.5}, {"part": "Me", "count": 1, "distances_Å": {"Ir–C": 2.032}, "Hirshfeld_charge_e": 0.17}, {"part": "Cl", "count": 3, "distances_Å": {"Ir–Cl": 2.136}, "Hirshfeld_charge_e": 0.11}], "angles_degrees": {"C–Ir–Cl": [99], "Cl–Ir–Cl": [118]}, "zero_point_energy_eV": 1.124, "harmonic_wavenumbers_cm⁻¹": "84 113 114 143 143 160 462 477 477 567 875 876 1315 1436 1436 3069 3195 3196", "atoms_Å": "Ir 0.000 0.000 0.000; C -0.078 0.791 -1.870; H -1.133 0.943 -2.100; H 0.474 1.731 -1.834; H 0.388 0.065 -2.536; Cl -0.960 1.588 1.057; Cl 2.121 -0.180 0.180; Cl -1.125 -1.780 -0.359"}}, {"species": "IrMeCl3⁻", "spin": "singlet", "spins_relaxed": ["singlet", "triplet", "quintet"], "electronic_energies_of_other_low_spins_over_this_one_eV": {"triplet": {"ωB97M-V": 0.01, "PBE0-D3(BJ)": -0.01, "r²SCAN-D4": -0.1, "B2GP-PLYP-D3(BJ)": 0.13}}, "starts_relaxed": {"by the learned potential": 44, "by DFT": 17}, "in_ωB97X-D3(BJ)": {"parts": [{"part": "Ir", "count": 1, "Hirshfeld_charge_e": 0.17}, {"part": "Me", "count": 1, "distances_Å": {"Ir–C": 1.996}, "Hirshfeld_charge_e": -0.14}, {"part": "Cl", "count": 2, "distances_Å": {"Ir–Cl": 2.328}, "Hirshfeld_charge_e": -0.39}, {"part": "Cl", "count": 1, "distances_Å": {"Ir–Cl": 2.232}, "Hirshfeld_charge_e": -0.26}], "angles_degrees": {"C–Ir–Cl": [92, 106], "Cl–Ir–Cl": [95, 168]}, "zero_point_energy_eV": 1.088, "harmonic_wavenumbers_cm⁻¹": "76 101 127 135 146 174 320 330 399 612 812 875 1290 1440 1473 2984 3102 3154", "atoms_Å": "Ir 0.000 0.000 0.000; C -0.735 0.781 -1.683; H -1.831 0.712 -1.578; H -0.458 1.831 -1.787; H -0.430 0.201 -2.556; Cl -0.206 2.030 1.122; Cl 2.222 0.108 -0.180; Cl -0.162 -2.163 -0.846"}}], "notes_on_the_results": {"doubts": ["The methods disagree on the spin of IrMeCl3⁻: the triplet is lower in r²SCAN-D4, by up to 0.10 eV. The relaxed IrMeCl3⁻ is taken as the singlet in every method.", "The quartet of IrCl3⁺ lies too close to its doublet to be sure of its spin.", "The quartet of IrCl3⁻ lies too close to its doublet to be sure of its spin.", "The methods disagree on the spin of IrMeCl2⁺: the doublet is lower in B2GP-PLYP-D3(BJ), by up to 0.07 eV. The relaxed IrMeCl2⁺ is taken as the quartet in every method."]}, "run_times": ["search over shapes, conformers and spins, with the learned potential OrbMol-v2, 2 runs (7 to 8 atoms): 20 to 33 s each on 4 vCPUs (AMD EPYC).", "ωB97X-D3(BJ) relaxations of a neutral species, with its vibrations, and its single points in four functionals and with spin–orbit coupling, and its ions at that structure, its Hartree–Fock orbitals and its dipole in small fields, in PySCF (8 atoms): 1,882 s on 8 vCPUs (Intel Xeon).", "CCSD(T) in a quadruple-zeta basis, in PySCF, 18 runs (4 to 8 atoms): 499 to 4,603 s each on 16 vCPUs (AMD EPYC, Intel Xeon).", "search over the ions' shapes, conformers and spins, with the learned potential OrbMol-v2, 4 runs (4 to 8 atoms): 23 to 57 s each on 4 vCPUs (AMD EPYC).", "ωB97X-D3(BJ) relaxations of a cation, with its vibrations, and its single points in four functionals and with spin–orbit coupling, in PySCF (8 atoms): 1,397 s on 8 vCPUs (AMD EPYC).", "ωB97X-D3(BJ) relaxations of an anion, with its vibrations, and its single points in four functionals and with spin–orbit coupling, in PySCF (8 atoms): 2,113 s on 8 vCPUs (Intel Xeon).", "ωB97X-D3(BJ) relaxations of a neutral species, with its vibrations, and its single points in four functionals and with spin–orbit coupling, and its ions at that structure, its Hartree–Fock orbitals and its dipole in small fields, in PySCF, 4 runs (1 to 7 atoms): 20 to 1,928 s each on 4 vCPUs (AMD EPYC).", "ωB97X-D3(BJ) relaxations of a cation, with its vibrations, and its single points in four functionals and with spin–orbit coupling, in PySCF, 4 runs (1 to 7 atoms): 14 to 1,483 s each on 4 vCPUs (AMD EPYC).", "ωB97X-D3(BJ) relaxations of an anion, with its vibrations, and its single points in four functionals and with spin–orbit coupling, in PySCF, 4 runs (1 to 7 atoms): 13 to 1,431 s each on 4 vCPUs (AMD EPYC).", "CCSD(T) in a quadruple-zeta basis, in PySCF, 6 runs (1 to 4 atoms): 6 to 14 s each on 4 vCPUs (AMD EPYC)."]}